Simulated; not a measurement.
{"formula": "CaZn6Ge2", "space_group": "P4/mmm", "property": "plasma frequency and Fermi velocity", "method": {"name": "r²SCAN", "program": "The DFT code and BoltzTraP2 26.3.1", "known_error": "In our tests on 28 metals, its plasma frequencies missed the measured ones by 13% in the median and were mostly too high, most of all in the magnets Fe and FeSn, at 1.7 and 2.6 times the measured."}, "notes": ["BoltzTraP2 interpolated the bands from 135 irreducible k-points. The sums over the Fermi surface are at 300 K, without spin–orbit coupling. The plasma frequency is Drude's, unscreened. All electrons are taken to have one mean free path λ, which isn't calculated. Correlations that make electrons heavier are left out."], "structure": {"cell": {"a": 4.058, "c": 9.261}, "sites": [["Ca", "1a", 0, 0, 0], ["Zn", "1b", 0, 0, 0.5], ["Zn", "1d", 0.5, 0.5, 0.5], ["Zn", "4i", 0, 0.5, 0.3081], ["Ge", "2h", 0.5, 0.5, 0.1405]], "relaxed_in": "r²SCAN", "starting_structure": "a calculated one from the Alexandria database"}, "values": {"plasma_frequency_eV": 5.92, "rms_fermi_velocity_1e5_m_per_s": 10.5, "resistivity_times_mean_free_path_1e-16_ohm_m2": 15.4, "lowest_plasma_frequency_eV": 5.72, "highest_plasma_frequency_eV": 6.3, "resistivity_times_mean_free_path_along_best_axis_1e-16_ohm_m2": 14.3, "resistivity_times_mean_free_path_along_worst_axis_1e-16_ohm_m2": 16.0}, "ground_state": {"method": "r²SCAN", "program": "dft", "energy_above_hull_meV_per_atom": 73, "magnetic_order": "none"}, "notes_on_the_results": {"notes": ["The plasma frequency is 5.72 eV in the ab plane and 6.30 along c, with a root mean square of 5.92. On their own k-mesh, these sums have 0.21 states per eV and atom at the Fermi level.", "The resistivity times λ is 16.0 × 10⁻¹⁶ Ω m² in the ab plane and 14.3 along c, with a harmonic mean of 15.4."]}, "run_times": {"this_property": ["r²SCAN single point with band energies, 2 runs (9 atoms, 294 k-points): 13 s (bands at 135 k-points) and 14 s (bands at 60 k-points) on 4 vCPUs (AMD EPYC).", "r²SCAN single point with band energies (9 atoms, 294 k-points, bands at 320 k-points): 12 s on 16 vCPUs (AMD EPYC).", "BoltzTraP2, band interpolation and Boltzmann transport, 2 runs (9 atoms, 5 bands): 10 s (60 irreducible k-points) and 12 s (135 irreducible k-points) on 4 vCPUs (AMD EPYC).", "Together these used 6.5 vCPU-minutes."]}}